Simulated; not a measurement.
{"formula": "La3CoSb", "space_group": "Pm-3m", "property": "plasma frequency and Fermi velocity", "method": {"name": "r²SCAN+rVV10", "program": "The DFT code and BoltzTraP2 26.3.1", "known_error": "In our tests on 28 metals, its plasma frequencies missed the measured ones by 13% in the median and were mostly too high, most of all in the magnets Fe and FeSn, at 1.7 and 2.6 times the measured."}, "notes": ["BoltzTraP2 interpolated the bands from 455 irreducible k-points. The sums over the Fermi surface are at 300 K, without spin–orbit coupling. The plasma frequency is Drude's, unscreened. All electrons are taken to have one mean free path λ, which isn't calculated. Correlations that make electrons heavier are left out.", "These are the figures of the magnetic order that is given, and can change much with that order.", "The remaining notes are on the crystal's structure and ground state.", "r²SCAN puts the magnetic metals Cr, Fe and Co too low in energy beside many of their compounds, so one that has been made can seem unstable, most of all where that element is among its competing phases."], "caution": "The crystal's structure or ground state is in some doubt; see the notes after the results.", "values": {"plasma_frequency_eV": 2.82, "rms_fermi_velocity_1e5_m_per_s": 3.55, "resistivity_times_mean_free_path_1e-16_ohm_m2": 25.2}, "structure": {"cell": {"a": 5.24}, "sites": [["La", "3c", 0, 0.5, 0.5], ["Co", "1b", 0.5, 0.5, 0.5], ["Sb", "1a", 0, 0, 0]], "relaxed_in": "r²SCAN+rVV10", "starting_structure": "a calculated one from the Alexandria database"}, "ground_state": {"method": "r²SCAN+rVV10", "program": "dft", "energy_above_hull_meV_per_atom": 106, "magnetic_order": "antiferromagnetic"}, "notes_on_the_results": {"notes": ["On their own k-mesh, these sums have 0.70 states per eV and atom at the Fermi level.", "The remaining notes are on the crystal's structure and ground state.", "Another structure of this formula, one from Alexandria in space group Pnma, lies 95 meV per atom below the crystal.", "DFT often gives a metal weak moments that the real one lacks, so this one's may not be real."]}, "run_times": {"this_property": ["r²SCAN+rVV10 single point with band energies, 9 runs (10 atoms, 7×7×7 k-mesh, spin-polarised): from 25 s (bands at 35 k-points) to 82 s (bands at 320 k-points) on 16 vCPUs (Intel Xeon), summing to 6.8 min.", "BoltzTraP2, band interpolation and Boltzmann transport, 5 runs (10 atoms, 14 bands): from 5 s (35 irreducible k-points) to 8 s (455 irreducible k-points) on 4 vCPUs (AMD EPYC), summing to 31 s.", "Together these used 1.8 vCPU-hours."]}}